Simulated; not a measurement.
{"formula": "C11H12N4O3S", "space_group": "P-1", "property": "electric field gradients and quadrupole couplings", "method": {"name": "r²SCAN+rVV10", "program": "dft", "known_error": "In our tests on 74 crystals, 83 quadrupole couplings of various elements lay typically 10% from the measured ones, and within 25% four times in five, though small ones can be far off."}, "notes": ["The gradients are for atoms at rest. Vzz is the tensor's principal value of largest size. A coupling is the size of eQVzz/h, for the isotope's tabulated quadrupole moment Q (Stone, IAEA, INDC(NDS)-0833, 2021). A site's number counts its element's sites in the structure's order.", "Our tests had no ²H, and no ¹⁴N in a molecule. Where water or a CH₃, NH₃ or NH₄ group turns, a measured coupling is an average, and can be far smaller.", "The remaining notes are on the crystal's structure and ground state.", "In a crystal of molecules, the gap in r²SCAN+rVV10 was typically 35 to 45% narrower than by G₀W₀ in our tests."], "caution": "Some of these results are doubtful; see the notes after them.", "structure": {"cell": {"a": 7.842, "b": 8.241, "c": 10.05, "alpha": 97.19, "beta": 91.1, "gamma": 114.49}, "sites": [["C", "2i", 0.0171, 0.4302, 0.3136], ["C", "2i", 0.0488, 0.3028, 0.3769], ["C", "2i", 0.0737, 0.8775, 0.6548], ["C", "2i", 0.1319, 0.7339, 0.2698], ["C", "2i", 0.1378, 0.6233, 0.7795], ["C", "2i", 0.1609, 0.2802, 0.9938], ["C", "2i", 0.1837, 0.4787, 0.823], ["C", "2i", 0.2232, 0.9328, 0.7522], ["C", "2i", 0.2552, 0.8055, 0.8137], ["C", "2i", 0.2846, 0.918, 0.2866], ["C", "2i", 0.3294, 0.449, 0.7283], ["H", "2i", 0.0532, 0.9786, 0.6057], ["H", "2i", 0.1287, 0.0709, 0.0942], ["H", "2i", 0.1685, 0.3459, 0.4496], ["H", "2i", 0.2283, 1.0174, 0.3146], ["H", "2i", 0.2601, 0.6508, 0.4086], ["H", "2i", 0.3216, 0.2785, 0.1541], ["H", "2i", 0.3141, 0.0749, 0.7776], ["H", "2i", 0.347, 0.9448, 0.191], ["H", "2i", 0.3745, 0.8455, 0.8866], ["H", "2i", 0.3918, 0.9343, 0.3637], ["H", "2i", 0.4435, 0.288, 0.5555], ["H", "2i", 0.4725, 0.6796, 0.5833], ["O", "2i", 0.2724, 0.3018, 0.6536], ["O", "2i", 0.4605, 0.7266, 0.5009], ["O", "2i", 0.4857, 0.5816, 0.7328], ["N", "2i", 0.014, 0.3112, 0.8172], ["N", "2i", 0.0265, 0.1922, 0.898], ["N", "2i", 0.1415, 0.6118, 0.341], ["N", "2i", 0.2105, 0.2023, 0.0854], ["S", "2i", 0.2783, 0.5167, 0.9982]], "relaxed_in": "r²SCAN+rVV10", "starting_structure": "a measured one from the Crystallography Open Database"}, "values": {"sites": {"C1": {"Vzz_1e21_V_per_m2": -2.73, "asymmetry": 0.08}, "C2": {"Vzz_1e21_V_per_m2": 2.53, "asymmetry": 0.35}, "C3": {"Vzz_1e21_V_per_m2": 3.16, "asymmetry": 0.02}, "C4": {"Vzz_1e21_V_per_m2": -2.36, "asymmetry": 0.83}, "C5": {"Vzz_1e21_V_per_m2": -1.6, "asymmetry": 0.58}, "C6": {"Vzz_1e21_V_per_m2": -1.86, "asymmetry": 0.71}, "C7": {"Vzz_1e21_V_per_m2": -2.84, "asymmetry": 0.94}, "C8": {"Vzz_1e21_V_per_m2": 2.88, "asymmetry": 0.04}, "C9": {"Vzz_1e21_V_per_m2": 2.56, "asymmetry": 0.34}, "C10": {"Vzz_1e21_V_per_m2": 1.48, "asymmetry": 0.64}, "C11": {"Vzz_1e21_V_per_m2": 3.53, "asymmetry": 0.07}, "H1": {"Vzz_1e21_V_per_m2": 2.88, "asymmetry": 0.03, "isotope": "2H", "quadrupole_coupling_size_MHz": 0.199, "highest_NQR_line_MHz": 0.151}, "H2": {"Vzz_1e21_V_per_m2": 3.09, "asymmetry": 0.2, "isotope": "2H", "quadrupole_coupling_size_MHz": 0.213, "highest_NQR_line_MHz": 0.171}, "H3": {"Vzz_1e21_V_per_m2": 2.81, "asymmetry": 0.08, "isotope": "2H", "quadrupole_coupling_size_MHz": 0.194, "highest_NQR_line_MHz": 0.149}, "H4": {"Vzz_1e21_V_per_m2": 2.77, "asymmetry": 0.03, "isotope": "2H", "quadrupole_coupling_size_MHz": 0.192, "highest_NQR_line_MHz": 0.145}, "H5": {"Vzz_1e21_V_per_m2": 2.05, "asymmetry": 0.27, "isotope": "2H", "quadrupole_coupling_size_MHz": 0.142, "highest_NQR_line_MHz": 0.116}, "H6": {"Vzz_1e21_V_per_m2": 2.94, "asymmetry": 0.22, "isotope": "2H", "quadrupole_coupling_size_MHz": 0.203, "highest_NQR_line_MHz": 0.163}, "H7": {"Vzz_1e21_V_per_m2": 2.91, "asymmetry": 0.05, "isotope": "2H", "quadrupole_coupling_size_MHz": 0.201, "highest_NQR_line_MHz": 0.153}, "H8": {"Vzz_1e21_V_per_m2": 2.81, "asymmetry": 0.03, "isotope": "2H", "quadrupole_coupling_size_MHz": 0.194, "highest_NQR_line_MHz": 0.147}, "H9": {"Vzz_1e21_V_per_m2": 2.89, "asymmetry": 0.08, "isotope": "2H", "quadrupole_coupling_size_MHz": 0.2, "highest_NQR_line_MHz": 0.154}, "H10": {"Vzz_1e21_V_per_m2": 2.73, "asymmetry": 0.05, "isotope": "2H", "quadrupole_coupling_size_MHz": 0.189, "highest_NQR_line_MHz": 0.144}, "H11": {"Vzz_1e21_V_per_m2": 3.12, "asymmetry": 0.15, "isotope": "2H", "quadrupole_coupling_size_MHz": 0.216, "highest_NQR_line_MHz": 0.17}, "H12": {"Vzz_1e21_V_per_m2": 3.66, "asymmetry": 0.11, "isotope": "2H", "quadrupole_coupling_size_MHz": 0.253, "highest_NQR_line_MHz": 0.197}, "O1": {"Vzz_1e21_V_per_m2": -12.8, "asymmetry": 0.37, "isotope": "17O", "quadrupole_coupling_size_MHz": 7.93, "highest_NQR_line_MHz": 2.32}, "O2": {"Vzz_1e21_V_per_m2": -13.1, "asymmetry": 0.8, "isotope": "17O", "quadrupole_coupling_size_MHz": 8.12, "highest_NQR_line_MHz": 2.22}, "O3": {"Vzz_1e21_V_per_m2": -12.8, "asymmetry": 0.6, "isotope": "17O", "quadrupole_coupling_size_MHz": 7.93, "highest_NQR_line_MHz": 2.24}, "N1": {"Vzz_1e21_V_per_m2": -8.87, "asymmetry": 0.44, "Vzz_axis": "at 87° to its shortest bond (to C)", "isotope": "14N", "quadrupole_coupling_size_MHz": 4.39, "highest_NQR_line_MHz": 3.77}, "N2": {"Vzz_1e21_V_per_m2": 10.1, "asymmetry": 0.06, "Vzz_axis": "at 52° to its shortest bond (to C)", "isotope": "14N", "quadrupole_coupling_size_MHz": 5.01, "highest_NQR_line_MHz": 3.84}, "N3": {"Vzz_1e21_V_per_m2": -5.6, "asymmetry": 0.79, "Vzz_axis": "at 86° to the line to its nearest atom, an H", "isotope": "14N", "quadrupole_coupling_size_MHz": 2.77, "highest_NQR_line_MHz": 2.62}, "N4": {"Vzz_1e21_V_per_m2": -7.0, "asymmetry": 0.51, "Vzz_axis": "at 86° to the line to its nearest atom, an H", "isotope": "14N", "quadrupole_coupling_size_MHz": 3.46, "highest_NQR_line_MHz": 3.03}, "S": {"Vzz_1e21_V_per_m2": -25.6, "asymmetry": 0.58, "isotope": "33S", "quadrupole_coupling_size_MHz": 42.9, "highest_NQR_line_MHz": 22.6}}}, "ground_state": {"method": "r²SCAN+rVV10", "program": "dft", "energy_above_hull_meV_per_atom": 202, "magnetic_order": "none"}, "notes_on_the_results": {"notes": ["By Löwdin's projections, N1's p orbital along the axis of Vzz holds 1.51 electrons, and the two across it 1.13 each on average; N2's p orbital along the axis of Vzz holds 0.97 electrons, and the two across it 1.45 each on average; N4's p orbital along the axis of Vzz holds 1.64 electrons, and the two across it 1.29 each on average. These counts move charge from anions to cations, so they compare only between sites with like neighbours, and to about 0.03 electron. In our tests such counts followed large changes of a gradient, but not always those of about 10%.", "Where the asymmetry is near 1, Vzz's sign and axis say little.", "The remaining notes are on the crystal's structure and ground state.", "Its volume ends 5% smaller than in the measured structure from which it began. The calculation leaves out thermal and zero-point expansion."]}, "run_times": {"this_property": ["r²SCAN+rVV10 single point with electric field gradients (62 atoms, 75 k-points): 30 s on 16 vCPUs (Intel Xeon).", "r²SCAN+rVV10 single point (62 atoms, 75 k-points): 74 s on 16 vCPUs (Intel Xeon).", "Together these used 28 vCPU-minutes."]}}